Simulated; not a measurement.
{"formula": "K4PdP2S8", "space_group": "P-1", "property": "electric field gradients and quadrupole couplings", "method": {"name": "r²SCAN+rVV10", "program": "dft", "known_error": "In our tests on 74 crystals, 83 quadrupole couplings of various elements lay typically 10% from the measured ones, and within 25% four times in five, though small ones can be far off."}, "notes": ["The gradients are for atoms at rest. Vzz is the tensor's principal value of largest size. A coupling is the size of eQVzz/h, for the isotope's tabulated quadrupole moment Q (Stone, IAEA, INDC(NDS)-0833, 2021). A site's number counts its element's sites in the structure's order.", "The remaining notes are on the crystal's structure and ground state.", "The gap in r²SCAN+rVV10 is typically 20 to 30% too narrow, by our tests."], "caution": "Some of these results are doubtful; see the notes after them.", "structure": {"cell": {"a": 6.335, "b": 6.812, "c": 8.939, "alpha": 88.46, "beta": 81.84, "gamma": 84.4}, "sites": [["K", "2i", 0.2486, 0.7848, 0.5289], ["K", "2i", 0.2962, 0.3341, 0.1409], ["Pd", "1a", 0, 0, 0], ["P", "2i", 0.1728, 0.2719, 0.7371], ["S", "2i", 0.1369, 0.8074, 0.1923], ["S", "2i", 0.2177, 0.533, 0.8214], ["S", "2i", 0.2446, 0.2629, 0.5098], ["S", "2i", 0.3289, 0.041, 0.8492]], "relaxed_in": "r²SCAN+rVV10", "starting_structure": "a calculated one from the Materials Project"}, "values": {"sites": {"K1": {"Vzz_1e21_V_per_m2": 1.54, "asymmetry": 0.5, "Vzz_axis": "at 78° to its shortest bond (to S)", "isotope": "39K", "quadrupole_coupling_size_MHz": 2.24, "highest_NQR_line_MHz": 1.17}, "K2": {"Vzz_1e21_V_per_m2": 0.96, "asymmetry": 0.67, "Vzz_axis": "at 50° to its shortest bond (to S)", "isotope": "39K", "quadrupole_coupling_size_MHz": 1.4, "highest_NQR_line_MHz": 0.75}, "Pd": {"Vzz_1e21_V_per_m2": null}, "P": {"Vzz_1e21_V_per_m2": 2.34, "asymmetry": 0.91}, "S1": {"Vzz_1e21_V_per_m2": -16.4, "asymmetry": 0.86, "isotope": "33S", "quadrupole_coupling_size_MHz": 27.5, "highest_NQR_line_MHz": 15.3}, "S2": {"Vzz_1e21_V_per_m2": 19.3, "asymmetry": 0.21, "isotope": "33S", "quadrupole_coupling_size_MHz": 32.4, "highest_NQR_line_MHz": 16.3}, "S3": {"Vzz_1e21_V_per_m2": 17.9, "asymmetry": 0.18, "isotope": "33S", "quadrupole_coupling_size_MHz": 30.1, "highest_NQR_line_MHz": 15.1}, "S4": {"Vzz_1e21_V_per_m2": -16.3, "asymmetry": 0.81, "isotope": "33S", "quadrupole_coupling_size_MHz": 27.3, "highest_NQR_line_MHz": 15.1}}}, "ground_state": {"method": "r²SCAN+rVV10", "program": "dft", "energy_above_hull_meV_per_atom": 0, "magnetic_order": "none"}, "notes_on_the_results": {"notes": ["In 10²¹ V/m², Vzz comes out as −10.4 (asymmetry 0.04) at Pd. That isn't given as a value, since it's what is left of large parts that cancel, on which our codes have disagreed.", "Where the asymmetry is near 1, Vzz's sign and axis say little."]}, "run_times": {"this_property": ["r²SCAN+rVV10 single point with electric field gradients (15 atoms, 108 k-points): 12 s on 16 vCPUs (AMD EPYC)."]}}